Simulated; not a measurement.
{"formula": "Na4Ca2TiP4", "space_group": "Cc", "property": "refractive index and optical absorption", "method": {"name": "r²SCAN by independent particles, moved to HSE06's gap, without excitons, local fields, phonons or spin–orbit coupling", "program": "dft", "known_error": "In our tests on 54 crystals with direct gaps over 1.2 eV, it missed the refractive index measured below the gap by 3% on average, while Abbe numbers were about a quarter too high, and absorption near the edge was often only half the measured."}, "notes": ["The onsets share the error of HSE06's gap. In our tests on 150 semiconductors to which it gave 1 to 4 eV, HSE06 missed the measured gap by 0.3 eV on average, and was up to about 1 eV too narrow in ionic ones.", "Coordinates of k are in the reciprocal axes of the conventional cell.", "The remaining notes are on the crystal's structure and ground state.", "The gap in r²SCAN is typically 20 to 30% too narrow, by our tests."], "structure": {"cell": {"a": 9.185, "b": 15.921, "c": 7.131, "beta": 91.99}, "sites": [["Na", "4a", 0, 0.0705, 0], ["Na", "4a", 0.0916, 0.2324, 0.6922], ["Na", "4a", 0.0933, 0.4271, 0.5472], ["Na", "4a", 0.3002, 0.3595, 0.0231], ["Ca", "4a", 0.291, 0.0277, 0.6908], ["Ca", "4a", 0.4996, 0.2354, 0.6995], ["Ti", "4a", 0.2988, 0.1667, 0.3041], ["P", "4a", 0.0026, 0.4071, 0.933], ["P", "4a", 0.0849, 0.094, 0.3955], ["P", "4a", 0.2913, 0.306, 0.4122], ["P", "4a", 0.3009, 0.161, 0.9698]], "relaxed_in": "r²SCAN", "starting_structure": "a guess, made by putting other elements into another crystal's structure, and relaxing or resizing it with learned potentials"}, "values": {"refractive_index_at_long_wavelengths": 2.57, "electronic_permittivity": 6.59, "refractive_index_at_589_nm": 3.01, "refractive_index_at_589_nm_by_polarisation": {"perpendicular to the bc plane": 2.96, "along b": 3.02, "along c": 3.06}, "birefringence_at_long_wavelengths": 0.059, "birefringence_at_589_nm": 0.107, "abbe_number": null, "onset_of_direct_absorption_at_1_per_μm_eV": 2.34, "onset_above_band_gap_eV": 0.32, "onset_of_direct_absorption_at_10_per_μm_eV": 2.53, "direct_absorption_at_589_nm_per_μm": 0, "efficiency_of_an_ideal_solar_cell_0.5_μm_thick_by_direct_absorption_percent": 13.1}, "ground_state": {"method": "r²SCAN", "program": "dft", "energy_above_hull_meV_per_atom": 0, "magnetic_order": "none"}, "notes_on_the_results": {"notes": ["Every transition is moved up by 0.41 eV, which makes the least direct gap 2.31 eV, as in HSE06. The band gap in HSE06 is 2.02 eV, and without phonons nothing is absorbed between the two.", "The transition across r²SCAN's least direct gap, at a point near k = (0, 0.19, 0), is weak: its Kane energy 2|p|²/m is 0.12 eV, as a mean over polarisations. The first transition at that point whose mean Kane energy is 1 eV or more lies 0.61 eV higher.", "The polarisations' onsets lie close together: their spread, from where one reaches 1 per μm to where all do, is 0.07 eV.", "Up to 9 eV, the mean ε₂, smoothed by 0.1 eV, has peaks of 9.3 at 3.6 eV and 8.1 at 5.0 eV.", "The mean index rises by 0.7148 from 656 to 486 nm, for an Abbe number of 2.8, which doesn't count, since the crystal absorbs at or near those wavelengths.", "Sunlight (AM1.5G) offers 14.1 mA/cm² above the band gap of 2.02 eV, of which a film 500 nm thick on a mirror, with no reflection at its front, absorbs 8.3 by direct transitions. With only the radiative loss of a perfect absorber with that gap, a film's efficiency would be 13.1%."]}, "run_times": {"this_property": ["HSE06 single point with band energies (22 atoms, 24 k-points, bands at 5 k-points): 51 s on 32 vCPUs (Intel Xeon).", "r²SCAN single point with independent-particle optics (22 atoms, 36 k-points, 214 bands, k·p interpolation between the k-points): 3.5 min on 4 vCPUs (Intel Xeon).", "r²SCAN single point with independent-particle optics (22 atoms, 36 k-points, 1 k-point for the optics, 68 empty bands): 98 s on 4 vCPUs (Intel Xeon).", "Together these used 48 vCPU-minutes."]}}